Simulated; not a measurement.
{"formula": "K2Tl3AgBr6", "space_group": "C2/m", "property": "Bader charges", "method": {"name": "r²SCAN+rVV10, with Bader's analysis of the density", "program": "our DFT code", "known_error": "In our tests on over 100 crystals, our DFT code's and VASP's mean charges of an element differed by 0.01 e in the median, and by about 0.3 e at most, in perchlorates, where our DFT code's match a calculation with all the electrons."}, "notes": ["A Bader charge is not an oxidation state: in a salt it's usually smaller, and in an alloy it also counts how the atoms share the space.", "Our own script averages the atoms' charges, and gives any maximum of the density on a bond between two like atoms of a non-metal or metalloid to those atoms.", "The values leave out spin–orbit coupling.", "The remaining notes are on the crystal's structure and ground state.", "r²SCAN+rVV10 puts Cu's and Ag's filled d levels too high, so such a compound's gap is typically 1 to 2 eV too narrow, and can close.", "With spin–orbit coupling a gap in r²SCAN+rVV10 is usually too narrow, so it needn't be nearer the real one than the gap without."], "values": {"mean_charges_e": {"K": 0.83, "Tl": 0.66, "Ag": 0.53, "Br": -0.7}, "mean_basin_volumes_Å3": {"K": 21.2, "Tl": 32.9, "Ag": 21.5, "Br": 38.8}}, "structure": {"cell": {"a": 7.822, "b": 13.319, "c": 8.021, "beta": 108.73}, "sites": [["K", "4g", 0, 0.1623, 0], ["Tl", "2c", 0, 0, 0.5], ["Tl", "4h", 0, 0.3232, 0.5], ["Ag", "2b", 0, 0.5, 0], ["Br", "4i", 0.2714, 0, 0.2501], ["Br", "8j", 0.2227, 0.3484, 0.2206]], "relaxed_in": "r²SCAN+rVV10", "starting_structure": "a calculated one from the Alexandria database"}, "ground_state": {"method": "r²SCAN+rVV10", "program": "our DFT code", "energy_above_hull_meV_per_atom": 40, "magnetic_order": "none"}, "run_times": {"this_property": ["Our DFT code, r²SCAN+rVV10 single point with Bader charges (12 atoms, 96 k-points): 13 s on 16 vCPUs (Intel Xeon)."]}}